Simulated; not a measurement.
{"formula": "C6H4Cl3CsN2O3", "space_group": "P2_1/m", "property": "refractive index and optical absorption", "method": {"name": "r²SCAN+rVV10 by independent particles, moved to HSE06's gap, without excitons, local fields, phonons or spin–orbit coupling", "program": "dft", "known_error": "In our tests on 54 crystals with direct gaps over 1.2 eV, it missed the refractive index measured below the gap by 3% on average, while Abbe numbers were about a quarter too high, and absorption near the edge was often only half the measured."}, "notes": ["Local fields, which are strong in a molecule or a molecular ion, would lower the index most along its bonds, and can halve the birefringence, though they hardly changed a carbonate's.", "Coordinates of k are in the reciprocal axes of the conventional cell.", "The remaining notes are on the crystal's structure and ground state.", "The gap in r²SCAN+rVV10 is typically 20 to 30% too narrow, by our tests."], "structure": {"cell": {"a": 7.035, "b": 6.582, "c": 11.632, "beta": 102.79}, "sites": [["Cs", "2e", 0.2187, 0.25, 0.1242], ["C", "2e", 0.1309, 0.25, 0.8295], ["C", "2e", 0.2061, 0.25, 0.5296], ["C", "2e", 0.2324, 0.25, 0.7279], ["C", "2e", 0.4066, 0.25, 0.5409], ["C", "2e", 0.4327, 0.25, 0.7486], ["C", "2e", 0.5293, 0.25, 0.6549], ["O", "2e", 0.6716, 0.25, 0.1727], ["O", "4f", 0.0914, 0.0799, 0.8674], ["N", "2e", 0.1189, 0.25, 0.6193], ["N", "2e", 0.7237, 0.25, 0.6745], ["H", "2e", 0.801, 0.25, 0.6107], ["H", "2e", 0.8007, 0.25, 0.7585], ["H", "4f", 0.2481, 0.6326, 0.8364], ["Cl", "2e", 0.0499, 0.25, 0.3919], ["Cl", "2e", 0.5156, 0.25, 0.422], ["Cl", "2e", 0.5674, 0.25, 0.8937]], "relaxed_in": "r²SCAN+rVV10", "starting_structure": "a measured one from the Crystallography Open Database"}, "values": {"refractive_index_at_long_wavelengths": 1.77, "electronic_permittivity": 3.14, "refractive_index_at_589_nm": 1.81, "refractive_index_at_589_nm_by_polarisation": {"along b": 1.62, "at 23° from a": 1.9, "at 36° from c": 1.91}, "birefringence_at_long_wavelengths": 0.262, "birefringence_at_589_nm": 0.296, "abbe_number": 25, "onset_of_direct_absorption_at_1_per_μm_eV": 4.46, "onset_above_band_gap_eV": 0.0, "onset_of_direct_absorption_at_10_per_μm_eV": 4.83, "direct_absorption_at_589_nm_per_μm": 0, "efficiency_of_an_ideal_solar_cell_0.5_μm_thick_by_direct_absorption_percent": 0.0}, "ground_state": {"method": "r²SCAN+rVV10", "program": "dft", "energy_above_hull_meV_per_atom": 229, "magnetic_order": "none"}, "notes_on_the_results": {"notes": ["Every transition is moved up by 0.79 eV, which makes the least direct gap 4.46 eV, as in HSE06. That is also its band gap.", "The transition across r²SCAN+rVV10's least direct gap, at the zone-boundary point k = (0.5, 0, −0.5), is allowed: its Kane energy 2|p|²/m is 1.27 eV, as a mean over polarisations.", "Some polarisation reaches 1 per μm at 4.46 eV, and at 4.80 eV all of them do, a spread of 0.34 eV. The first polarisation lies at 16° from a and the last along b, 90° apart.", "Up to 11 eV, the mean ε₂, smoothed, has peaks of 5.3 at 5.3 eV, 3.0 at 7.6 eV and 1.1 at 8.8 eV.", "The onsets share the error of HSE06's gap. In our tests on crystals other than halides to which it gave 4 to 6 eV, HSE06 missed 14 measured band gaps by 0.4 eV on average, nearly always too narrow, and 28 edges of absorption by as much, either way."]}, "run_times": {"this_property": ["HSE06 single point with band energies (38 atoms, 12 k-points, bands at 6 k-points): 39 s on 16 vCPUs (AMD EPYC).", "r²SCAN+rVV10 single point with independent-particle optics, 2 runs (38 atoms, 36 k-points): 18 s (1 k-point for the optics, 65 empty bands) and 3.2 min (113 empty bands) on 16 vCPUs (AMD EPYC).", "Together these used 67 vCPU-minutes."]}}